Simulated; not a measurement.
{"formula": "HfZr2As2", "space_group": "P4/mbm", "property": "optical response and colour of a metal", "method": {"name": "r²SCAN", "program": "dft", "known_error": "In our tests on 21 metals, its reflectance near 633 nm missed the measured one by 4 percentage points in the median, but by 19 to 28 in copper, TiN and AuAl₂, and in an earlier test by 38 in VN."}, "notes": ["The spectrum is that of independent particles, without local fields or spin–orbit coupling. The free electrons' damping isn't calculated, but taken as 0.1 eV. The transitions between bands are smeared by 0.1 eV, and their lifetimes, which would smooth peaks and dips, are left out.", "A reflectance is a flat surface's at normal incidence, and the colour is that of its mirror reflection in daylight. They and ε are means over polarisations. The film is free-standing and has that mean ε, and the sunlight is AM1.5G. The sphere is far smaller than the wavelength, and a value for a range is a mean over photon energy.", "The lowest plasmon is taken as the first energy at which ε₁ rises through zero with an ε₂ under 2, or under 5 if that zero is sharp. The strongest peak of energy loss can lie far higher. Over 8 eV ε₁ often grazes zero, so the plasmon can be many eV wide, and another zero could have counted. Its energy hasn't been tested against measurement."], "structure": {"cell": {"a": 7.222, "c": 3.673}, "sites": [["Hf", "2a", 0, 0, 0], ["Zr", "4h", 0.1567, 0.6567, 0.5], ["As", "4g", 0.355, 0.855, 0]], "relaxed_in": "r²SCAN", "starting_structure": "a calculated one from the Alexandria database"}, "values": {"unscreened_plasma_energy_of_free_electrons_eV": 2.61, "polarisation_of_plasmon_and_onset": "none, as they are those of the mean ε", "lowest_plasmon_eV": 19.05, "interband_onset_eV": null, "reflectance_percent": {"450 nm": 44, "550 nm": 46, "633 nm": 49, "650 nm": 50}, "permittivity_at_633_nm": {"ε1": 1.6, "ε2": 16}, "interband_ε2": {"0.5 eV": 51, "0.75 eV": 52, "1 eV": 42, "1.25 eV": 33, "1.5 eV": 25, "2 eV": 16, "3 eV": 14, "5 eV": 9.9}, "colour_CIELAB": {"L*": 74, "a*": 1, "b*": 3, "C*": 3}, "sunlight_absorbed_by_an_opaque_piece_percent": 46, "daylight_through_a_10_nm_film_percent": 28, "width_of_hyperbolic_range_eV": 0.0, "absorption_of_a_small_sphere_in_water_um2_per_um3": {"400 to 700 nm": 15, "700 to 1350 nm": 5.3}, "mean_interband_ε2_from_800_to_2500_nm": 41}, "ground_state": {"method": "r²SCAN", "program": "dft", "energy_above_hull_meV_per_atom": 42, "magnetic_order": "none"}, "notes_on_the_results": {"notes": ["The free electrons' plasma energy is 2.61 eV (2.6 across c and 2.7 along c). The mean ε₁ first rises through zero at 0.40 eV, but with an ε₂ of 66 that is too damped to count as a plasmon. The lowest zero that is sharp, or has little loss, is the plasmon at 19.05 eV.", "The mean ε₂ of the transitions between bands is already over 1 at 0.3 eV, the lowest energy that is looked at, so no onset is given. A clear window, in which it stays under 1 just above the plasmon, is looked for only where the plasmon lies under 5 eV.", "At 633 nm, depending on the polarisation, it reflects 48% across c and 51% along c, a contrast of 3 points.", "The absorption of a small sphere of it in water has no strong, clear peak between 0.5 and 5 eV, but rises to 40 μm² per μm³ by 5 eV. The sphere's plasmon needs ε₁ near −3.5 and a small ε₂.", "From 0.93 eV to 1.31 eV, ε₁ is negative for one polarisation and positive for another, and that is the widest of several such stretches. But to count as hyperbolic it has to be larger in size than ε₂ in both, and no such range is 0.05 eV wide. Within that stretch it comes nearest at 1.00 eV, where ε is −2.1 + 44i across c and 6.6 + 40i along c."]}, "run_times": {"this_property": ["r²SCAN single point with independent-particle optics (10 atoms, 300 k-points, 150-point k-mesh for the optics, 168 bands, k·p interpolation between the k-points): 69 s on 4 vCPUs (AMD EPYC)."]}}